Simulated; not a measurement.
{"molecule": "MoClI", "what": "How chloroiodomolybdenum ionises, takes up an electron and breaks into ions, in the gas", "formula": "ClIMo", "about": "Each species is calculated as one molecule in vacuum, in its lowest form found. Molecules are chosen to fill series, and some have never been made.", "series": ["The ions of MClI, in the gas", "The ions of MoClX, in the gas", "The ions of MoOₙClI, in the gas", "The ions of MoClₙI, in the gas", "The ions of MoCl₂₋ₙIₙ, in the gas", "Ions by the loss of Cl from MClI, in the gas", "Ions by the loss of Cl from MoClX, in the gas", "Ions by the loss of Cl from MoOₙClI, in the gas", "Ions by the loss of Cl from MoClₙI, in the gas", "Ions by the loss of I from MClI, in the gas", "Ions by the loss of X from MoClX, in the gas", "Ions by the loss of I from MoOₙClI, in the gas", "Ions by the loss of I from MoClₙI, in the gas"], "method": {"program": "PySCF 2.15.1, with density fitting. Our own code converges most of its orbitals, by direct minimisation, moves the atoms, and does some of its sums in a faster order.", "structures": "Relaxed in ωB97X-D3(BJ) and def2-TZVP (def2-SVP on C and H past 12 atoms), with core potentials beyond Kr, and with diffuse s and p functions for an anion. Differences of its forces gave the harmonic vibrations. Hirshfeld's charges and spins rest on spherical, spin-restricted Hartree–Fock atoms in their ground configurations, with fractional fillings.", "search": "A neutral's shapes, conformers and spins were searched with the learned potential OrbMol-v2, and then with DFT. Each ion was relaxed in its likely spins, first in def2-SVP, from the neutral's structure, from forms that the potential proposed and, with up to 8 atoms, from stretched and bent ones. It's the lowest form that any start reached, even if its bonds changed. Other isomers weren't searched for, and may lie lower.", "energies": "Differences of single points on those structures, with all electrons and scalar relativity (X2C), in x2c-TZVPPall with diffuse s, p and d functions (on H, x2c-TZVPall with a diffuse s). Each electronic state is the lowest found in ωB97X-D3(BJ), and the other methods start from it. Open shells are unrestricted, and so is a singlet where that was found to lower it. The main method is ωB97M-V, whose VV10 term is added after convergence, and B2GP-PLYP is a double hybrid. Each species has the spin that is lowest in ωB97M-V, unless all three other functionals put another lower. PBE0, and r²SCAN more so, tend to spread a hole or an extra electron too widely, which makes such ions too stable. An anion counts only if it holds its electron, in ωB97M-V and at its own structure, since the energy of one that doesn't depends on the basis.", "CCSD(T)": "On BHandHLYP's determinant of the same state, in x2c-QZVPPall with diffuse s to f functions (on H, x2c-TZVPPall with diffuse s and p). The empty orbitals are cut to the natural ones with fillings over about 10⁻⁴, and MP2 adds the rest. The valence is correlated, with the outer core of groups 1 to 12 and the filled d shell of groups 13 and 14. It isn't extrapolated to a complete basis.", "shared_terms": "Every method's value includes the same spin–orbit shift, from two-component X2C with Boettger's screening, in a split-valence basis, with 30% exact and 70% non-collinear Slater exchange, whose spin part is scaled where a transition metal's spin would otherwise change. In tests that scaling itself lowered a state by up to 0.14 eV (2% of an ionisation energy), and which states had it isn't recorded. The shift can also miss much of a degenerate level's lowering, which matters most in small radicals of heavy metals. Adiabatic values and thresholds are for 0 K, with the same unscaled zero-point energies. Vertical ones have none. An affinity is positive where the anion lies below the neutral.", "neutrals_whose_search_was_refined_in_PBE0-D3(BJ)_in_dft": ["MoI", "MoCl"]}, "checks_against_measurements": ["On 24 measured vertical ionisation energies of transition metals' compounds (d⁰ and d¹⁰ halides and oxides, metallocenes and two carbonyls), ωB97M-V is off by a mean of 0.22 eV (2.3%), which passes the limit of 5% that was set beforehand, as do its trends. It had no case like this one, so this counts as unchecked.", "On 23 measured adiabatic ionisation energies of transition metals' compounds (small oxides, carbonyls, Cp compounds and three monofluorides), ωB97M-V is off by a mean of 0.22 eV (2.9%), which passes the limit of 5% that was set beforehand, as do its trends. It had no case like this one, so this counts as unchecked.", "On 36 measured adiabatic electron affinities of transition metals' compounds (mostly oxides and carbonyls, with only two halides), ωB97M-V is off by a mean of 0.20 eV (9.8%), which passes the limit of 12% that was set beforehand, as do its trends. It had no case like this one, so this counts as unchecked.", "On 14 measured vertical detachment energies (two thirds of them of metal halides' closed-shell anions), ωB97M-V is off by a mean of 0.13 eV (2.7%), but that is too few to judge. It gave no value for 1 more. Its mean signed error is -2.0%, and its largest is 0.22 eV. Its differences between related molecules are 17% off, and 5 of the 5 that are clearly not zero have the right sign. The other methods' mean errors are PBE0-D3(BJ) 11.1% on 14, r²SCAN-D4 15.0% on 14, B2GP-PLYP-D3(BJ) 5.4% on 14, CCSD(T) 1.2% on 14.", "On 16 measured thresholds of dissociative ionisation (of halomethanes, three hydrides and three carbonyls), ωB97M-V is off by a mean of 0.25 eV (2.1%), which passes the limit of 3% that was set beforehand, as do its trends. It had no case like this one, so this counts as unchecked.", "Vertical affinities and the other thresholds have no check of their own."], "check_of_the_search": "120 of these molecules, of up to 25 atoms, were drawn at random and calculated again from other starts, with twice the search. Of 63 main-group ones, 59 kept their ionisation energies and adiabatic affinity within 0.05 eV (about 0.5% of an ionisation energy), and in 1 a value changed by over 0.2 eV or only one search found the ion. Of 57 with a transition metal, 54 kept their ionisation energies and adiabatic affinity within 0.05 eV (about 0.5% of an ionisation energy), and in none a value changed by over 0.2 eV or only one search found the ion.", "check_in_a_second_code": "Psi4 1.11 repeated ωB97M-V's single points for 56 small molecules drawn at random, from its own first guess and with no search for the electronic state. Of 99 adiabatic ionisation energies and affinities, 88 agree within 0.02 eV (about 0.2% of an ionisation energy, or 1% of an affinity), and 9 differ by over 0.1 eV. In 8 of those Psi4's total energies are the higher, as they would be if it stopped in a higher state. The median difference is 0.3 meV. ", "doubts": ["ωB97X-D3(BJ)'s bonds from iodine to heavy atoms are often 1 to 2% shorter than PBE0-D3(BJ)'s, and probably too short and stiff. We estimate that this lowers every method's vertical affinity and detachment energy by about 0.05 eV for each iodine, and by up to 0.3 eV (10 to 17%) in SnI4.", "Some of these results are doubtful; see the notes after them."], "ionisation": {"vertical_ionisation_energy": {"eV": {"ωB97M-V": 8.59, "PBE0-D3(BJ)": 8.44, "r²SCAN-D4": 8.27, "B2GP-PLYP-D3(BJ)": 8.35, "CCSD(T)": 8.37}, "agreement": "They agree on its sign, and span 0.32 eV (4% of ωB97M-V's).", "of_which_eV": {"spin–orbit": -0.05}}, "adiabatic_ionisation_energy": {"eV": {"ωB97M-V": 8.49, "PBE0-D3(BJ)": 8.36, "r²SCAN-D4": 8.24, "B2GP-PLYP-D3(BJ)": 8.23, "CCSD(T)": 8.32}, "agreement": "They agree on its sign, and span 0.26 eV (3% of ωB97M-V's).", "of_which_eV": {"zero-point": 0.01, "spin–orbit": -0.04}}, "the_ion's_relaxation_from_the_neutral's_structure_in_ωB97M-V_eV": -0.13, "the_orbital_that_is_emptied_in_ωB97M-V": {"percent_on": {"Mo 4d": 56, "I 5p": 31, "Cl 3p": 12}, "rms_radius_Å": 1.9, "without_that_electron_it_is_a": "quartet"}}, "attachment": {"vertical_electron_affinity": {"eV": {"ωB97M-V": 1.95, "PBE0-D3(BJ)": 1.95, "r²SCAN-D4": 1.91, "B2GP-PLYP-D3(BJ)": 1.89, "CCSD(T)": 1.97}, "agreement": "They agree on its sign, and span 0.08 eV (4% of ωB97M-V's).", "of_which_eV": {"spin–orbit": -0.02}}, "adiabatic_electron_affinity": {"eV": {"ωB97M-V": 2.64, "PBE0-D3(BJ)": 2.62, "r²SCAN-D4": 2.57, "B2GP-PLYP-D3(BJ)": 2.59, "CCSD(T)": 2.69}, "agreement": "They agree on its sign, and span 0.12 eV (5% of ωB97M-V's).", "of_which_eV": {"zero-point": 0.01, "spin–orbit": -0.02}}, "anion's_vertical_detachment_energy": {"eV": {"ωB97M-V": 2.84, "PBE0-D3(BJ)": 2.83, "r²SCAN-D4": 2.75, "B2GP-PLYP-D3(BJ)": 2.79, "CCSD(T)": 2.83}, "agreement": "They agree on its sign, and span 0.09 eV (3% of ωB97M-V's).", "of_which_eV": {"spin–orbit": -0.13}}, "the_ion's_relaxation_from_the_neutral's_structure_in_ωB97M-V_eV": -0.69, "the_extra_electron's_orbital_in_the_relaxed_anion_in_ωB97M-V": {"percent_on": {"Mo 4d": 73, "I 5p": 15, "Cl 3p": 10}, "rms_radius_Å": 1.8, "without_that_electron_it_is_a": "quintet"}}, "breaking": {"a_threshold_is": "The least energy that an electron has to bring, for two parts at rest in their lowest forms. An ion can appear later than that, since no barrier or rate of breaking is calculated, and attachment happens only at the molecule's resonances, which aren't calculated either. A negative threshold means that the step gives out energy. To break a bond into neutrals or an ion pair, an electron usually has to excite the molecule first, which can take several eV more than the energy given. Only the breaks that are listed were calculated, and another, such as one within a ligand or the loss of H2 or HX, may need less.", "breaks": [{"parts": [{"species": "MoI", "name": "molybdenum monoiodide", "spins": {"MoI": "sextet", "MoI⁺": "quintet", "MoI⁻": "septet"}, "in_ωB97M-V_eV": {"adiabatic ionisation energy": 7.85, "adiabatic electron affinity": 1.38}}, {"species": "Cl", "name": "chlorine atom", "spins": {"Cl": "doublet", "Cl⁺": "triplet", "Cl⁻": "singlet"}, "in_ωB97M-V_eV": {"adiabatic ionisation energy": 12.99, "adiabatic electron affinity": 3.59}}], "thresholds": [{"bond dissociation energy at 0 K": "MoClI → MoI + Cl", "eV": {"ωB97M-V": 3.84, "PBE0-D3(BJ)": 3.81, "r²SCAN-D4": 3.9, "B2GP-PLYP-D3(BJ)": 3.86, "CCSD(T)": 3.82}, "agreement": "They agree on its sign, and span 0.09 eV (2% of ωB97M-V's).", "of_which_eV": {"zero-point": -0.03, "spin–orbit": -0.03}}, {"dissociative ionisation": "e⁻ + MoClI → MoI⁺ + Cl + 2 e⁻", "eV": {"ωB97M-V": 11.69, "PBE0-D3(BJ)": 11.64, "r²SCAN-D4": 11.74, "B2GP-PLYP-D3(BJ)": 11.61, "CCSD(T)": 11.6}, "agreement": "They agree on its sign, and span 0.14 eV (1% of ωB97M-V's).", "of_which_eV": {"zero-point": -0.03, "spin–orbit": -0.23}, "dissociation_energy_of_MoClI⁺_into_these_in_ωB97M-V_eV": 3.2}, {"dissociative ionisation": "e⁻ + MoClI → MoI + Cl⁺ + 2 e⁻", "eV": {"ωB97M-V": 16.82, "PBE0-D3(BJ)": 16.78, "r²SCAN-D4": 16.93, "B2GP-PLYP-D3(BJ)": 16.74, "CCSD(T)": 16.72}, "agreement": "They agree on its sign, and span 0.21 eV (1% of ωB97M-V's).", "of_which_eV": {"zero-point": -0.03, "spin–orbit": 0.0}, "dissociation_energy_of_MoClI⁺_into_these_in_ωB97M-V_eV": 8.33}, {"dissociative attachment": "e⁻ + MoClI → MoI⁻ + Cl", "eV": {"ωB97M-V": 2.46, "PBE0-D3(BJ)": 2.41, "r²SCAN-D4": 2.45, "B2GP-PLYP-D3(BJ)": 2.53, "CCSD(T)": 2.34}, "agreement": "They agree on its sign, and span 0.19 eV (8% of ωB97M-V's).", "of_which_eV": {"zero-point": -0.03, "spin–orbit": -0.01}, "dissociation_energy_of_MoClI⁻_into_these_in_ωB97M-V_eV": 5.09}, {"dissociative attachment": "e⁻ + MoClI → MoI + Cl⁻", "eV": {"ωB97M-V": 0.25, "PBE0-D3(BJ)": 0.29, "r²SCAN-D4": 0.33, "B2GP-PLYP-D3(BJ)": 0.35, "CCSD(T)": 0.3}, "agreement": "They agree on its sign, and span 0.10 eV (40% of ωB97M-V's).", "of_which_eV": {"zero-point": -0.03, "spin–orbit": 0.01}, "dissociation_energy_of_MoClI⁻_into_these_in_ωB97M-V_eV": 2.89}, {"ion pair": "e⁻ + MoClI → MoI⁺ + Cl⁻ + e⁻", "eV": {"ωB97M-V": 8.1, "PBE0-D3(BJ)": 8.12, "r²SCAN-D4": 8.16, "B2GP-PLYP-D3(BJ)": 8.1, "CCSD(T)": 8.08}, "agreement": "They agree on its sign, and span 0.08 eV (1% of ωB97M-V's).", "of_which_eV": {"zero-point": -0.03, "spin–orbit": -0.19}}]}, {"parts": [{"species": "MoCl", "name": "molybdenum monochloride", "spins": {"MoCl": "sextet", "MoCl⁺": "quintet", "MoCl⁻": "septet"}, "in_ωB97M-V_eV": {"adiabatic ionisation energy": 7.99, "adiabatic electron affinity": 1.12}}, {"species": "I", "name": "iodine atom", "spins": {"I": "doublet", "I⁺": "triplet", "I⁻": "singlet"}, "in_ωB97M-V_eV": {"adiabatic ionisation energy": 10.32, "adiabatic electron affinity": 2.92}}], "thresholds": [{"bond dissociation energy at 0 K": "MoClI → MoCl + I", "eV": {"ωB97M-V": 2.56, "PBE0-D3(BJ)": 2.66, "r²SCAN-D4": 2.68, "B2GP-PLYP-D3(BJ)": 2.76, "CCSD(T)": 2.63}, "agreement": "They agree on its sign, and span 0.20 eV (8% of ωB97M-V's).", "of_which_eV": {"zero-point": -0.02, "spin–orbit": -0.27}}, {"dissociative ionisation": "e⁻ + MoClI → MoCl⁺ + I + 2 e⁻", "eV": {"ωB97M-V": 10.56, "PBE0-D3(BJ)": 10.8, "r²SCAN-D4": 10.99, "B2GP-PLYP-D3(BJ)": 10.79, "CCSD(T)": 10.77}, "agreement": "They agree on its sign, and span 0.43 eV (4% of ωB97M-V's).", "of_which_eV": {"zero-point": -0.02, "spin–orbit": -0.32}, "dissociation_energy_of_MoClI⁺_into_these_in_ωB97M-V_eV": 2.06}, {"dissociative ionisation": "e⁻ + MoClI → MoCl + I⁺ + 2 e⁻", "eV": {"ωB97M-V": 12.89, "PBE0-D3(BJ)": 13.02, "r²SCAN-D4": 13.06, "B2GP-PLYP-D3(BJ)": 13.02, "CCSD(T)": 12.88}, "agreement": "They agree on its sign, and span 0.18 eV (1% of ωB97M-V's).", "of_which_eV": {"zero-point": -0.02, "spin–orbit": -0.48}, "dissociation_energy_of_MoClI⁺_into_these_in_ωB97M-V_eV": 4.39}, {"dissociative attachment": "e⁻ + MoClI → MoCl⁻ + I", "eV": {"ωB97M-V": 1.44, "PBE0-D3(BJ)": 1.52, "r²SCAN-D4": 1.5, "B2GP-PLYP-D3(BJ)": 1.68, "CCSD(T)": 1.4}, "agreement": "They agree on its sign, and span 0.28 eV (19% of ωB97M-V's).", "of_which_eV": {"zero-point": -0.03, "spin–orbit": -0.27}, "dissociation_energy_of_MoClI⁻_into_these_in_ωB97M-V_eV": 4.08}, {"dissociative attachment": "e⁻ + MoClI → MoCl + I⁻", "eV": {"ωB97M-V": -0.36, "PBE0-D3(BJ)": -0.31, "r²SCAN-D4": -0.32, "B2GP-PLYP-D3(BJ)": -0.16, "CCSD(T)": -0.31}, "agreement": "They agree on its sign, and span 0.20 eV (56% of ωB97M-V's).", "of_which_eV": {"zero-point": -0.02, "spin–orbit": 0.04}, "dissociation_energy_of_MoClI⁻_into_these_in_ωB97M-V_eV": 2.27}, {"ion pair": "e⁻ + MoClI → MoCl⁺ + I⁻ + e⁻", "eV": {"ωB97M-V": 7.63, "PBE0-D3(BJ)": 7.83, "r²SCAN-D4": 7.98, "B2GP-PLYP-D3(BJ)": 7.88, "CCSD(T)": 7.83}, "agreement": "They agree on its sign, and span 0.35 eV (5% of ωB97M-V's).", "of_which_eV": {"zero-point": -0.02, "spin–orbit": -0.02}}]}], "notes": ["In ωB97M-V the lowest dissociative ionisation here is e⁻ + MoClI → MoCl⁺ + I + 2 e⁻, at 10.56 eV. It's the lowest in the other methods too.", "In ωB97M-V the lowest dissociative attachment here is e⁻ + MoClI → MoCl + I⁻, at -0.36 eV. It's the lowest in the other methods too."]}, "structures": [{"species": "MoClI", "spin": "quintet", "⟨S²⟩_in_ωB97M-V": 6.02, "spins_relaxed": ["singlet", "triplet", "quintet"], "starts_relaxed": {"by the learned potential": 26, "by DFT": 15}, "in_ωB97X-D3(BJ)": {"parts": [{"part": "Mo", "count": 1, "Hirshfeld_charge_e": 0.45, "Hirshfeld_spin": 3.74}, {"part": "Cl", "count": 1, "distances_Å": {"Mo–Cl": 2.263}, "Hirshfeld_charge_e": -0.25, "Hirshfeld_spin": 0.13}, {"part": "I", "count": 1, "distances_Å": {"Mo–I": 2.579}, "Hirshfeld_charge_e": -0.2, "Hirshfeld_spin": 0.12}], "angles_degrees": {"Cl–Mo–I": [129]}, "zero_point_energy_eV": 0.044, "harmonic_wavenumbers_cm⁻¹": "57 242 410", "atoms_Å": "Mo 0.000 0.000 0.000; Cl 2.246 -0.067 -0.275; I -1.839 0.305 -1.782"}}, {"species": "MoClI⁺", "spin": "quartet", "⟨S²⟩_in_ωB97M-V": 3.81, "spins_relaxed": ["doublet", "quartet", "sextet"], "starts_relaxed": {"by the learned potential": 60, "by DFT": 18}, "in_ωB97X-D3(BJ)": {"parts": [{"part": "Mo", "count": 1, "Hirshfeld_charge_e": 0.8, "Hirshfeld_spin": 2.93}, {"part": "Cl", "count": 1, "distances_Å": {"Mo–Cl": 2.167}, "Hirshfeld_charge_e": 0.0, "Hirshfeld_spin": 0.09}, {"part": "I", "count": 1, "distances_Å": {"Mo–I": 2.469}, "Hirshfeld_charge_e": 0.2, "Hirshfeld_spin": -0.01}], "angles_degrees": {"Cl–Mo–I": [126]}, "zero_point_energy_eV": 0.052, "harmonic_wavenumbers_cm⁻¹": "66 292 484", "atoms_Å": "Mo 0.000 0.000 0.000; Cl 2.143 -0.025 -0.316; I -1.723 0.326 -1.738"}}, {"species": "MoClI⁻", "spin": "sextet", "⟨S²⟩_in_ωB97M-V": 8.76, "spins_relaxed": ["doublet", "quartet", "sextet"], "starts_relaxed": {"by the learned potential": 60, "by DFT": 12}, "in_ωB97X-D3(BJ)": {"parts": [{"part": "Mo", "count": 1, "Hirshfeld_charge_e": 0.0, "Hirshfeld_spin": 4.68}, {"part": "Cl", "count": 1, "distances_Å": {"Mo–Cl": 2.424}, "Hirshfeld_charge_e": -0.49, "Hirshfeld_spin": 0.15}, {"part": "I", "count": 1, "distances_Å": {"Mo–I": 2.728}, "Hirshfeld_charge_e": -0.51, "Hirshfeld_spin": 0.18}], "angles_degrees": {"Cl–Mo–I": [180]}, "zero_point_energy_eV": 0.037, "harmonic_wavenumbers_cm⁻¹": "55 55 174 307", "atoms_Å": "Mo 0.000 0.000 0.000; Cl 2.219 -0.235 0.948; I -2.494 0.260 -1.074"}}], "notes_on_the_results": {"doubts": ["The spin–orbit shift, which is only rough for a transition metal's ions, is 0.48 eV for e⁻ + MoClI → MoCl + I⁺ + 2 e⁻ (and over 0.3 eV for 1 more threshold).", "The quintet of MoCl⁻ lies too close to its septet to be sure of its spin."]}, "run_times": ["search over shapes, conformers and spins, with the learned potential OrbMol-v2 (3 atoms): 12 s on 4 vCPUs (Intel Xeon).", "ωB97X-D3(BJ) relaxations of a neutral species, with its vibrations, and its single points in four functionals and with spin–orbit coupling, and its ions at that structure, its Hartree–Fock orbitals and its dipole in small fields, in PySCF, 5 runs (1 to 3 atoms): 20 to 818 s each on 4 vCPUs (AMD EPYC, Intel Xeon).", "CCSD(T) in a quadruple-zeta basis, in PySCF, 12 runs (2 to 3 atoms): 37 to 510 s each on 8 vCPUs (AMD EPYC, Intel Xeon).", "search over the ions' shapes, conformers and spins, with the learned potential OrbMol-v2 (3 atoms): 30 s on 4 vCPUs (AMD EPYC).", "ωB97X-D3(BJ) relaxations of a cation, with its vibrations, and its single points in four functionals and with spin–orbit coupling, in PySCF, 5 runs (1 to 3 atoms): 14 to 635 s each on 4 vCPUs (AMD EPYC, Intel Xeon).", "ωB97X-D3(BJ) relaxations of an anion, with its vibrations, and its single points in four functionals and with spin–orbit coupling, in PySCF, 5 runs (1 to 3 atoms): 13 to 614 s each on 4 vCPUs (AMD EPYC, Intel Xeon).", "CCSD(T) in a quadruple-zeta basis, in PySCF, 6 runs (1 atoms): 6 to 45 s each on 4 vCPUs (AMD EPYC)."]}